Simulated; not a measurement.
{"formula": "MgO", "space_group": "Fm-3m", "property": "the optical frequencies, with the atoms that move in each", "method": {"name": "lattice dynamics at Γ, starting from the crystal as relaxed in RPBE", "program": "our DFT code", "run_in": "RPBE", "as_run": ["Our DFT code calculated the vibrations at Γ by perturbation theory in RPBE, for the relaxed crystal."], "in_general": "The harmonic frequencies at the zone centre of the primitive cell are calculated in the ground state's own method and magnetic order, for a metal or an insulator. They leave out the longitudinal shift, anharmonicity and the rest of the zone, so they can't show that a crystal is stable. Against 15 or more crystals' measurements, r²SCAN's and HSE06's highest frequency was typically 2 or 3% off, more if soft. Our DFT code gives the force constants, or VASP the forces on displaced atoms, from which our own scripts take them. The scripts impose the crystal's symmetry and the acoustic sum rule, and find the modes."}, "notes": ["Our DFT code calculated the vibrations at Γ by perturbation theory in RPBE, for the relaxed crystal."], "values": {"lowest_optical_vibration_at_Γ_in_cm⁻¹": 346, "highest_vibration_at_Γ_without_the_longitudinal_shift_in_cm⁻¹": 346}, "structure": {"cell": {"a": 4.299}, "sites": [["Mg", "4a", 0, 0, 0], ["O", "4b", 0.5, 0.5, 0.5]], "relaxed_in": "RPBE", "starting_structure": "a measured one from the Crystallography Open Database"}, "notes_on_the_results": {"notes": ["Optical vibrations at Γ in cm⁻¹: 346 (×3). Its kinetic energy is 60% O and 40% Mg. In a polar crystal these are the transverse frequencies.", "Each element's frequency in cm⁻¹, if one of its atoms moved in every primitive cell, all in step, with the other atoms held, as a root mean square over sites and directions: Mg 218 and O 268. That leaves out the forces between an atom and its own copies, the nearest 3.0 Å away, so an atom that moved alone could be far faster. The root mean square of all the frequencies at Γ, with the three acoustic ones as zero, is 244 cm⁻¹."]}, "run_times": {"this_calculation": ["Our DFT code, RPBE DFPT Γ-point phonons with their ground state (2 atoms, 432 k-points): 1 s on 4 vCPUs (Intel Xeon)."]}}